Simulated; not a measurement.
{"formula": "Mg4Au3Zn", "space_group": "P4/mmm", "property": "Mössbauer parameters", "of": {"nucleus": "197Au"}, "method": {"name": "r²SCAN", "program": "dft", "known_error": "Those of linear gold(I) were 11 to 38% too small, and those of square-planar gold(III) up to 1.9 mm/s off, most of all where the measured one is near zero."}, "notes": ["Spin–orbit coupling is left out, which can move the gradients at and beside Au. In our tests it moved some heavy elements' by next to nothing, and Bi's in Bi₂Se₃ by over half.", "The line was fitted to shifts from −1.47 to +2.45 mm/s, so one outside that range may be further off."], "caution": "Some of these results are doubtful; see the notes after them.", "structure": {"cell": {"a": 3.29, "c": 12.876}, "sites": [["Mg", "2g", 0, 0, 0.1254], ["Mg", "2g", 0, 0, 0.373], ["Au", "1c", 0.5, 0.5, 0], ["Au", "2h", 0.5, 0.5, 0.2529], ["Zn", "1d", 0.5, 0.5, 0.5]], "relaxed_in": "r²SCAN", "starting_structure": "a calculated one from the Alexandria database"}, "values": {"sites": {"Au1": {"isomer_shift_mm_per_s": null, "quadrupole_splitting_mm_per_s": -0.14, "Vzz_1e21_V_per_m2": -1.3, "asymmetry": 0, "Vzz_axis": "along c"}, "Au2": {"isomer_shift_mm_per_s": null, "quadrupole_splitting_mm_per_s": -0.16, "Vzz_1e21_V_per_m2": -1.46, "asymmetry": 0, "Vzz_axis": "along c"}}}, "ground_state": {"method": "r²SCAN", "program": "dft", "energy_above_hull_meV_per_atom": 29, "magnetic_order": "none"}, "notes_on_the_results": {"notes": ["The parameters are for atoms at rest. Velocities are for the γ ray of 77.3 keV. The splitting has the sign of eQVzz, for the ground level's tabulated quadrupole moment Q of +547 mb (Stone, IAEA, INDC(NDS)-0833, 2021). A site's number counts its element's sites in the structure's order.", "At Au1 the isomer shift comes out as +4.30 mm/s.", "At Au1, a coarser mesh of k-points changes the quadrupole splitting by 0.01 mm/s.", "At Au2 the isomer shift comes out as +4.48 mm/s.", "At Au2, a coarser mesh of k-points changes the quadrupole splitting by 0.01 mm/s.", "By Löwdin's projections in the DFT code, Au1's d orbitals hold 9.83 electrons, and dxy + dx²−y² − (dxz + dyz)/2 − dz² is 0.00, with z along the axis of Vzz; Au2's d orbitals hold 9.83 electrons, and dxy + dx²−y² − (dxz + dyz)/2 − dz² is 0.00, with z along the axis of Vzz. These counts move charge from anions to cations, so they compare only between sites with like neighbours, and to about 0.03 electron. A positive imbalance makes Vzz more positive, but uneven p orbitals, which aren't counted, often outweigh it.", "The isomer shift is against a source in Pt, from the density at the nucleus by a straight line that is fitted to the measured shifts of 12 sites. It misses those by nearly a fifth of their range, so the shift isn't given as a value."]}, "run_times": {"this_property": ["r²SCAN single point with electric field gradients (8 atoms, 2,888 k-points): 37 s on 4 vCPUs (Intel Xeon).", "r²SCAN single point with electric field gradients on a coarser k-mesh as a check (8 atoms, 1,350 k-points): 41 s on 4 vCPUs (Intel Xeon).", "r²SCAN single point (8 atoms, 676 k-points): 20 s on 4 vCPUs (AMD EPYC).", "Together these used 6.5 vCPU-minutes."]}}